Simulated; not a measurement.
{"formula": "Ru5RhGa6", "space_group": "Immm", "property": "Bader charges", "method": {"name": "r²SCAN, with Bader's analysis of the density", "program": "our DFT code", "known_error": "In our tests on over 100 crystals, our DFT code's and VASP's mean charges of an element differed by 0.01 e in the median, and by about 0.3 e at most, in perchlorates, where our DFT code's match a calculation with all the electrons."}, "notes": ["A Bader charge is not an oxidation state: in a salt it's usually smaller, and in an alloy it also counts how the atoms share the space.", "Our own script averages the atoms' charges, and gives any maximum of the density on a bond between two like atoms of a non-metal or metalloid to those atoms.", "Electrons between the atoms, as in an electride, count as an atom's unless the density has a maximum there."], "caution": "The crystal's structure or ground state is in some doubt; see the notes after the results.", "values": {"mean_charges_e": {"Ru": -0.57, "Rh": -0.67, "Ga": 0.59}, "mean_basin_volumes_Å3": {"Ru": 16.2, "Rh": 16.2, "Ga": 10.8}}, "structure": {"cell": {"a": 4.242, "b": 5.996, "c": 12.716}, "sites": [["Ru", "2a", 0, 0, 0], ["Ru", "4i", 0, 0, 0.3353], ["Ru", "4j", 0.5, 0, 0.1672], ["Rh", "2d", 0.5, 0, 0.5], ["Ga", "4h", 0, 0.2527, 0.5], ["Ga", "8l", 0, 0.2486, 0.1674]], "relaxed_in": "r²SCAN", "starting_structure": "a calculated one from the Alexandria database"}, "ground_state": {"method": "r²SCAN", "program": "our DFT code", "energy_above_hull_meV_per_atom": 3, "magnetic_order": "ferromagnetic", "kind_of_order_is_decided_in_this_method": false}, "notes_on_the_results": {"notes": ["The remaining notes are on the crystal's structure and ground state.", "The magnetic order is undecided, since the lowest states are too close to rank with confidence. DFT often gives a metal weak moments that the real one lacks, so this one's may not be real."]}, "run_times": {"this_property": ["Our DFT code, r²SCAN single point with Bader charges (12 atoms, 540 k-points, spin-polarised): 48 s on 16 vCPUs (AMD EPYC)."]}}